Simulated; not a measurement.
{"formula": "KEuIrH6", "space_group": "F-43m", "property": "lattice thermal conductivity", "of": {"temperature_K": 300}, "method": {"name": "the phonons' Boltzmann equation with three-phonon, four-phonon and isotope scattering but none by spins, and wave-like tunnelling between branches, on forces from r²SCAN", "program": "The DFT code, and phono3py 4.13, with our own scripts for the force constants, the four-phonon rates and the isotopes' scattering", "known_error": "In our test of r²SCAN near 300 K on 44 crystals that are bonded in three dimensions, it lay typically 13% above single crystals' measured values and 50% above polycrystals', and one in ten was off by a factor of 2. None of those was a metal or a magnet, or held hydrogen. Our first tests had four-phonon rates from the quartic constants alone. With this record's method, on r²SCAN's or r²SCAN+rVV10's forces from the DFT code, 68 crystals' conductivities near 300 K lay a median of 12% above their measured values, and missed them by a factor of 1.3 on average. Most of those have no molecular ion."}, "notes": ["The crystal is taken as perfectly ordered, and any mixing of its elements on one kind of site, as in a solid solution, would usually lower the conductivity, and greatly if their masses differ widely.", "The conductivity is a mean over directions, for the perfect lattice as it is at 0 K, whether or not that survives to this temperature.", "The force constants were fitted to the forces in 72 randomly displaced supercells, with Born charges found by perturbation theory with PBEsol+U, on the crystal as relaxed in that, with a U of 8.8 eV on Eu.", "The forces are those of the ferromagnetic state that was calculated, at 0 K. Heat that the spins carry is left out, and so is their scattering of phonons. That scattering would lower the lattice's part, above all where the spins are disordered. In our test at 300 K, MnF₂, MnO and MnTe, and NiO and Fe₂O₃ with a U, came out at 0.7 to 1.4 times their measured conductivities, but Cr₂O₃ at 3.4 times.", "The strongest bonds set the cubic forces' share, which says little of a loosely held atom.", "The carriers' medians are weighted by the heat that each mode carries, and that of the free path needn't be the product of the other two. These medians follow whichever modes still carry the heat, so more scattering can raise them.", "Branches are counted from the lowest at each wavevector.", "The phonons' mesh has 1,331 wavevectors, and a listed mode's share of the heat is that of all its equivalent wavevectors together. The modes nearest Γ also stand for the longer waves that the mesh misses, so their shares, and those of the lowest frequencies, depend on the mesh. The four-phonon rates are sampled at random, so the lifetime and share of a mode that is scattered mostly that way can be far off.", "Tunnelling between branches is in the conductivity, and is left out of the shares of the heat and of the medians.", "The grains' walls are taken to scatter every phonon.", "Hydrogen's zero-point motion is large, and its effect on the force constants is left out. In our test, r²SCAN gave LiH 1.5 times its measured conductivity, and NaH 3 times a pressed pellet's.", "The heat capacity and the diffusivity too are the vibrations' alone.", "Wavevectors q are in the reciprocal axes of the conventional cell.", "The values leave out spin–orbit coupling.", "The remaining notes are on the crystal's structure and ground state.", "r²SCAN can make the volume of a compound of divalent Eu 5% too small.", "r²SCAN puts europium's filled 4f states too high, so the real gap may be much wider than r²SCAN's.", "The ground state's two gaps alone don't show whether spin–orbit coupling has inverted the bands.", "With spin–orbit coupling a gap in r²SCAN is usually too narrow, unless the bands are inverted, so it needn't be nearer the real one than the gap without.", "r²SCAN can choose the wrong magnetic order, or give one to a crystal that really has none."], "values": {"conductivity_W_per_m_K": 6.1, "isotopically_pure_conductivity_W_per_m_K": 6.2, "conductivity_in_100_nm_grains_W_per_m_K": 3.7, "frequency_below_which_heat_is_carried_in_100_nm_grains_cm-1": {"50%": 52, "90%": 78}, "percent_of_heat_by_the_lowest_three_branches_in_100_nm_grains": 93, "lattice_thermal_diffusivity_mm2_per_s": 3.8, "isochoric_heat_capacity_MJ_per_m3_K": 1.63, "heat_carriers": {"median_free_path_nm": null, "median_speed_km_per_s": 1.8, "median_lifetime_ps": null, "percent_of_heat_capacity_that_carries_half_the_heat": null}, "frequency_below_which_heat_is_carried_cm-1": {"50%": 44, "90%": 70}, "percent_of_heat_by_frequency_cm-1": {"0 to 20": 9, "20 to 30": 17, "30 to 40": 16, "40 to 50": 14, "50 to 60": 21, "60 to 70": 13, "70 to 80": 5, "80 to 90": 3, "over 90": 3}, "percent_of_heat_by_branch": {"1": 34, "2": 34, "3": 28, "4": 1, "5": 2, "6": 1, "7 to 27": 1}, "modes_that_carry_the_most_heat": [{"branch": 1, "at": "q = (3/11, 3/11, 1/11)", "equivalent_wavevectors": 24, "frequency_cm-1": 33, "speed_km_per_s": 1.8, "lifetime_ps": null, "percent_of_heat": null}, {"branch": 2, "at": "q = (1/11, 1/11, 1/11)", "equivalent_wavevectors": 8, "frequency_cm-1": 13, "speed_km_per_s": 1.9, "lifetime_ps": null, "percent_of_heat": null}, {"branch": 1, "at": "q = (1/11, 1/11, 1/11)", "equivalent_wavevectors": 8, "frequency_cm-1": 13, "speed_km_per_s": 1.9, "lifetime_ps": null, "percent_of_heat": null}, {"branch": 3, "at": "q = (2/11, 0, 0)", "equivalent_wavevectors": 6, "frequency_cm-1": 27, "speed_km_per_s": 3.4, "lifetime_ps": null, "percent_of_heat": null}, {"branch": 3, "at": "q = (3/11, 1/11, 1/11)", "equivalent_wavevectors": 24, "frequency_cm-1": 44, "speed_km_per_s": 3.1, "lifetime_ps": null, "percent_of_heat": null}, {"branch": 2, "at": "q = (2/11, 2/11, 0)", "equivalent_wavevectors": 12, "frequency_cm-1": 22, "speed_km_per_s": 1.9, "lifetime_ps": null, "percent_of_heat": null}, {"branch": 3, "at": "q = (1/11, 1/11, 1/11)", "equivalent_wavevectors": 8, "frequency_cm-1": 23, "speed_km_per_s": 3.4, "lifetime_ps": null, "percent_of_heat": null}, {"branch": 2, "at": "q = (3/11, 1/11, 1/11)", "equivalent_wavevectors": 24, "frequency_cm-1": 26, "speed_km_per_s": 2.0, "lifetime_ps": null, "percent_of_heat": null}], "heat_capacity_weighted_anharmonic_linewidth_percent_of_frequency": 1.7, "cubic_forces_at_classical_thermal_displacements_percent_of_harmonic": 20, "four_phonon_percent_of_heat_carrying_phonons_scattering": 29, "tunnelling_percent_of_conductivity": 1}, "structure": {"cell": {"a": 7.679}, "sites": [["K", "4a", 0, 0, 0], ["Eu", "4b", 0.5, 0.5, 0.5], ["Ir", "4c", 0.25, 0.25, 0.25], ["H", "24g", 0.0317, 0.25, 0.25]], "relaxed_in": "r²SCAN", "starting_structure": "a calculated one, made by putting other elements into a structure from the Materials Project or the Crystallography Open Database and relaxing it with the learned potential PET-OMat"}, "ground_state": {"method": "r²SCAN", "program": "dft", "energy_above_hull_meV_per_atom": 0, "magnetic_order": "ferromagnetic"}, "notes_on_the_results": {"notes": ["The isotopes' scattering is by Tamura's formula, with each atom's density of modes from our own sum over 37,037 wavevectors, in place of phono3py's widths.", "The four-phonon rates are our own sum of the golden rule. Beside the quartic constants, their amplitude has the cubic ones in second order, which cancel much of the quartic term where stiff bonds swing. Here four-phonon scattering still gives much of the mean linewidth. Small errors in the fitted constants can spoil that cancellation, so the linewidth may be too high, and the conductivity too low.", "Resonances, which the three-phonon rates already count, are subtracted from the four-phonon ones, and a rate that then falls below zero is set to zero.", "In a piezoelectric crystal single modes' lifetimes are sensitive to the dynamical quadrupoles, which are left out. So the listed modes have no lifetimes or shares of the heat, and only the speed is given for the carriers.", "The conductivity would be 53% higher without four-phonon scattering, and 3% lower in the relaxation-time approximation.", "Our own correction for the longest sound waves, which phono3py's mesh samples poorly, gives 9% of the conductivity.", "By the fitted force constants, the lowest optical mode at Γ is 93 cm⁻¹, with 60% of its kinetic energy on Eu and 36% on Ir; and the lowest mode of the waves that double the cell, at L, is 54 cm⁻¹, moving the atoms mostly across the wavevector, with 54% of its kinetic energy on Ir and 38% on Eu. A mode can be low because its atoms are heavy, so these shares needn't show which atom is held most loosely.", "A separate calculation of its harmonic spectrum, by frozen waves, found no imaginary mode at its own wavevectors."]}, "run_times": {"this_property": ["Drawing of randomly displaced supercells: 1 s on 4 vCPUs (Intel Xeon).", "r²SCAN single point, 76 runs (spin-polarised): from 10 s (27 atoms, 60 k-points) to 2.1 min (45 atoms, 84 k-points) on 16 vCPUs, summing to 56 min.", "PBEsol+U single point, 2 runs (9 atoms, spin-polarised): 6 s (5×5×5 k-mesh) and 11 s (7×7×7 k-mesh) on 4 vCPUs (Intel Xeon).", "PBEsol+U relaxation (9 atoms, 5×5×5 k-mesh, spin-polarised, 5 steps): 14 s on 4 vCPUs (Intel Xeon).", "PBEsol+U single point with band energies, 2 runs (9 atoms, 7×7×7 k-mesh, spin-polarised): 11 s (bands at 6 k-points) and 15 s (bands at 31 k-points) on 4 vCPUs (Intel Xeon).", "PBEsol+U DFPT permittivity and Born charges with their ground state (9 atoms, 5×5×5 k-mesh, further k-points of its own for the field's response, spin-polarised): 24 s on 4 vCPUs (Intel Xeon).", "phono3py and our own script, phonon Boltzmann transport with three-phonon scattering and randomly sampled four-phonon processes, after a fit of force constants to given forces (9 atoms, 1,331 three-phonon q-points): 24 min on 16 vCPUs (AMD EPYC).", "Together these used 21 vCPU-hours."]}}